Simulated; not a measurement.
{"formula": "ScMgAu", "space_group": "P-62m", "property": "relaxed structure and formation energy", "method": {"name": "r²SCAN", "program": "our DFT code", "known_error": "On alloys and other crystals with few anions or none in our tests, it missed measured formation enthalpies by 0.05 eV per atom and volumes by 1.5% on average. Its competing phases and elements may have used any of our builds. Put on one zero, their energies agreed within 0.13 meV per atom in nine of ten, but about one magnetic run in fifty ended in another state."}, "notes": ["A learned potential took the relaxation's first steps, and DFT finished it. No distortion of lower symmetry was looked for, except any that an order of spins or orbitals brings, so the crystal may be unstable against one.", "The values with spin–orbit coupling rest on a further run, with no atom moved. All the others leave it out. In our tests on six compounds, our DFT code and VASP differed by 0.01 eV per atom on average in the coupling's effect on the formation energy.", "The hull is built from a list of measured and predicted phases of these elements, in the same method. Most of those were relaxed by a learned potential and then loosely by DFT, which in a few left the potential's cell as it was.", "In our tests the cohesive energies of 22 transition metals missed by 0.4 eV per atom on average, and a compound carries its elements' errors in proportion.", "The states at the Fermi level are averaged over about 0.1 eV.", "A label such as Au1 counts that element's sites, in the structure's order.", "The formation energy is relative to hcp Sc (ferromagnetic in r²SCAN, unlike the real metal; the moments lower that metal by about 40 meV per Sc atom), hcp Mg and fcc Au."], "values": {"formation_energy_eV_per_atom": -0.645, "energy_above_hull_meV_per_atom": 22, "cohesive_energy_eV_per_atom": 3.7, "band_gap_eV": 0.0, "states_at_fermi_level_per_eV_per_atom": 0.79, "unenhanced_sommerfeld_coefficient_mJ_per_K2_per_mol_of_atoms": 1.85, "density_g_per_cm3": 7.34, "volume_Å3_per_atom": 20.08, "magnetic_order": "none", "formation_energy_with_spin_orbit_eV_per_atom": -0.681, "band_gap_with_spin_orbit_eV": 0.0, "states_at_fermi_level_with_spin_orbit_per_eV_per_atom": 0.75, "dimensions_of_bonding": 3, "is_polar": false, "nearest_neighbours_Å": {"Mg–Au": 2.69, "Sc–Au": 2.95}, "neighbours": {"Sc": "5 Au (4 at 2.95 and 1 at 3.01 Å) and 6 Mg (2 at 3.13 and 4 at 3.26 Å)", "Mg": "4 Au (2 at 2.69 and 2 at 2.78 Å), 6 Sc (2 at 3.13 and 4 at 3.26 Å) and 2 Mg at 3.25 Å", "Au1": "6 Mg at 2.69 Å and 3 Sc at 3.01 Å", "Au2": "3 Mg at 2.78 Å and 6 Sc at 2.95 Å"}, "shortest_distances_of_other_pairs_Å": {"Sc–Sc": 3.86, "Au–Au": 3.86}, "lowest_mixture_of_other_formulas": [{"formula": "Sc2MgAu2", "space_group": "P4/mbm", "share_of_atoms": 0.417, "formation_energy_eV_per_atom": -0.743, "structure_is_from": "OQMD"}, {"formula": "Mg3Au", "space_group": "P6_3cm", "share_of_atoms": 0.333, "formation_energy_eV_per_atom": -0.434, "structure_is_from": "the Materials Project"}, {"formula": "Sc2Au", "space_group": "Pnma", "share_of_atoms": 0.25, "formation_energy_eV_per_atom": -0.715, "structure_is_from": "the Materials Project"}], "energy_above_that_mixture_meV_per_atom": -11}, "structure": {"cell": {"a": 7.353, "c": 3.859}, "sites": [["Sc", "3f", 0.4089, 0, 0], ["Mg", "3g", 0.7448, 0, 0.5], ["Au", "1a", 0, 0, 0], ["Au", "2d", "1/3", "2/3", 0.5]], "relaxed_in": "r²SCAN", "before_relaxation": {"source": "a calculated one, made by putting other elements into a structure from the Materials Project or the Crystallography Open Database and relaxing it with the learned potential PET-OMat", "space_group": "P-62m", "cell": {"a": 7.573, "c": 3.699}, "sites": [["Sc", "3f", 0.4042, 0, 0], ["Mg", "3g", 0.7383, 0, 0.5], ["Au", "1a", 0, 0, 0], ["Au", "2d", "1/3", "2/3", 0.5]]}}, "notes_on_the_results": {"notes": ["The crystal lies 22 meV per atom above another structure of this formula, one from OQMD in space group Pnma. That structure has a formation energy of −0.667 eV per atom and 19.7 Å³ per atom, and is listed with 12 atoms in its primitive cell. On its own mesh of k-points, that structure's gap is zero in r²SCAN.", "The relaxed crystal is itself among the listed phases, one built by analogy with a form of YMgAu.", "No lower state came from starting with parallel or opposed spins."]}, "run_times": {"relaxation_and_ground_state": ["The learned potential PET-MAD, first guess at the structure, which DFT may not use (9 atoms): 17 s on 4 vCPUs (AMD EPYC).", "Our DFT code, r²SCAN single point, 11 runs: from 8 s (9 atoms, 225 k-points, light settings) to 38 s (18 atoms, 5×5×5 k-mesh, spin-polarised, light settings) on 4 vCPUs (Intel Xeon), summing to 3.5 min.", "Our DFT code, r²SCAN single point, 3 runs (18 atoms, spin-polarised, light settings): from 28 s (162 k-points) to 45 s (180 k-points) on 16 vCPUs (Intel Xeon), summing to 1.7 min.", "Our DFT code, r²SCAN relaxation (9 atoms, 250 k-points, 6 steps): 25 s on 4 vCPUs (Intel Xeon).", "Our DFT code, r²SCAN relaxation (9 atoms, 637 k-points, 5 steps): 8 s on 16 vCPUs (AMD EPYC).", "Our DFT code, r²SCAN single point with band energies (9 atoms, 270 k-points, bands at 128 k-points): 30 s on 16 vCPUs (Intel Xeon).", "Our DFT code, r²SCAN single point with density of states (9 atoms, 128 k-points, 1,024-point k-mesh for the density of states): 15 s on 4 vCPUs (Intel Xeon).", "Our DFT code, r²SCAN+SOC single point with density of states (9 atoms, 128 k-points, 1,024-point k-mesh for the density of states): 16 s on 16 vCPUs (AMD EPYC).", "Together these used 59 vCPU-minutes."]}}